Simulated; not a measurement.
{"formula": "ScIn3S6", "space_group": "R3", "property": "electric field gradients and quadrupole couplings", "method": {"name": "r²SCAN", "program": "dft", "known_error": "In our tests on 74 crystals, 83 quadrupole couplings of various elements lay typically 10% from the measured ones, and within 25% four times in five, though small ones can be far off."}, "notes": ["The gradients are for atoms at rest. Vzz is the tensor's principal value of largest size. A coupling is the size of eQVzz/h, for the isotope's tabulated quadrupole moment Q (Stone, IAEA, INDC(NDS)-0833, 2021). A site's number counts its element's sites in the structure's order.", "Spin–orbit coupling is left out, which can move the gradients at and beside In. In our tests it moved some heavy elements' by next to nothing, and Bi's in Bi₂Se₃ by over half.", "The remaining notes are on the crystal's structure and ground state.", "The gap in r²SCAN is typically 20 to 30% too narrow, by our tests."], "caution": "Some of these results are doubtful; see the notes after them.", "values": {"sites": {"Sc": {"Vzz_1e21_V_per_m2": 0.38, "asymmetry": 0.0, "isotope": "45Sc", "quadrupole_coupling_size_MHz": 2.04, "highest_NQR_line_MHz": 0.437}, "In1": {"Vzz_1e21_V_per_m2": 3.92, "asymmetry": 0.0, "Vzz_axis": "along c", "isotope": "115In", "quadrupole_coupling_size_MHz": 73.1, "highest_NQR_line_MHz": 12.2}, "In2": {"Vzz_1e21_V_per_m2": 1.71, "asymmetry": 0.0, "Vzz_axis": "along c", "isotope": "115In", "quadrupole_coupling_size_MHz": 31.9, "highest_NQR_line_MHz": 5.31}, "In3": {"Vzz_1e21_V_per_m2": 2.6, "asymmetry": 0.0, "Vzz_axis": "along c", "isotope": "115In", "quadrupole_coupling_size_MHz": 48.5, "highest_NQR_line_MHz": 8.09}, "S1": {"Vzz_1e21_V_per_m2": -7.02, "asymmetry": 0.6, "isotope": "33S", "quadrupole_coupling_size_MHz": 11.8, "highest_NQR_line_MHz": 6.23}, "S2": {"Vzz_1e21_V_per_m2": 5.3, "asymmetry": 0.81, "isotope": "33S", "quadrupole_coupling_size_MHz": 8.89, "highest_NQR_line_MHz": 4.91}}}, "structure": {"cell": {"a": 6.57, "c": 17.694}, "sites": [["Sc", "3a", 0, 0, 0], ["In", "3a", 0, 0, 0.2049], ["In", "3a", 0, 0, 0.4971], ["In", "3a", 0, 0, 0.7025], ["S", "9b", 0.0022, 0.701, 0.0978], ["S", "9b", 0.0077, 0.3085, 0.5984]], "relaxed_in": "r²SCAN", "starting_structure": "a calculated one from the Alexandria database"}, "ground_state": {"method": "r²SCAN", "program": "dft", "energy_above_hull_meV_per_atom": 38, "magnetic_order": "none"}, "notes_on_the_results": {"notes": ["By Löwdin's projections, In1's p orbital along the axis of Vzz holds 0.50 electrons, and the two across it 0.51 each on average; In2's p orbital along the axis of Vzz holds 0.50 electrons, and the two across it 0.51 each on average; In3's p orbital along the axis of Vzz holds 0.49 electrons, and the two across it 0.52 each on average. These counts move charge from anions to cations, so they compare only between sites with like neighbours, and to about 0.03 electron. In our tests an imbalance of under 0.2 electron followed the gradient poorly.", "Where the asymmetry is near 1, Vzz's sign and axis say little."]}, "run_times": {"this_property": ["r²SCAN single point with electric field gradients (10 atoms, 6×6×6 k-mesh): 13 s on 4 vCPUs (AMD EPYC).", "r²SCAN single point (10 atoms, 6×6×6 k-mesh): 17 s on 4 vCPUs (AMD EPYC).", "Together these used 2.0 vCPU-minutes."]}}